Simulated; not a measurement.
{"formula": "Mg2Si", "space_group": "Fm-3m", "property": "point defect", "of": {"defect": "Mg vacancy"}, "method": {"name": "HSE06 supercell at one k-point, with the atoms relaxed from where r²SCAN left them after a search in PBEsol, and corrected for its size, with r²SCAN's changes of energy in a larger supercell of 108 atoms", "program": "VASP 6.6.1, with our DFT code for the band gap and the permittivities, and pydefect 0.10.1 for the correction", "known_error": "This sort of defect wasn't checked systematically, but donors' levels deeper than 0.1 eV were 0.3 eV from measured ones on average, and anion vacancies' 0.5 eV; those tests had no larger supercell and no relaxation in the hybrid."}, "notes": ["At a charge of 0 or above, the vacancy's holes can bond the anions around it in many ways. So further starting structures brought those anions together, or moved one towards the empty site. The most promising new structures, if any, were also relaxed in r²SCAN, and count where it finds them clearly lower. A still lower one isn't ruled out.", "A shallow level's depth isn't the hybrid's own, since the model takes its mass and permittivity from the study in r²SCAN."], "caution": "The crystal's structure or ground state is in some doubt; see the notes after the results.", "structure": {"cell": {"a": 6.338}, "sites": [["Mg", "8c", 0.25, 0.25, 0.25], ["Si", "4a", 0, 0, 0]], "relaxed_in": "r²SCAN", "starting_structure": "a measured one from the Crystallography Open Database"}, "values": {"host_band_gap_eV": 0.56, "stable_charges": [0, -1, -2], "transition_levels": [{"charges": "0/-1", "above_valence_band_eV": 0.03, "below_conduction_band_eV": 0.54, "kind": "shallow acceptor"}, {"charges": "-1/-2", "above_valence_band_eV": 0.1, "below_conduction_band_eV": 0.46, "kind": "shallow acceptor"}]}, "ground_state": {"method": "r²SCAN", "program": "our DFT code", "energy_above_hull_meV_per_atom": 0, "magnetic_order": "none"}, "notes_on_the_results": {"notes": ["Charges from +4 to −2 were calculated, in a supercell of 48 atoms whose images lie 11.0 Å apart. There, at one mean-value k-point, away from Γ, VASP relaxed 21 defect structures with PBEsol, and then, with r²SCAN, the best at each charge that the defect held. A relaxation stops, often at its first step in the second functional, once it is predicted to gain under 4 meV more in the first or 8 meV in the second, and that gain is counted. One that runs out of steps may have up to 50 meV left. The size correction (after Kumagai and Oba) uses a static permittivity of 19.7.", "VASP then relaxed the perfect cell and six of the defect's structures in HSE06, on the same lattice. The perfect cell's atoms hardly moved. The valence-band top is the perfect cell's highest level, moved by r²SCAN's step from its k-point to the true top, and the gap of 0.6 eV is HSE06's by our DFT code.", "With r²SCAN, VASP also relaxed the states that are stable or nearly so in a larger supercell, of 108 atoms whose images lie 14.2 Å apart, and corrected them likewise. That changed their energies by −0.15 eV at −2. HSE06 wasn't run in that cell, and its energies at those charges are given the same changes.", "As the Fermi level rises through the gap, the defect's charge goes from 0 to −1, then −2. (0/−1) is shallow: no deeper state of its hole was found, and a hydrogen-like model with a calculated band mass of 0.71 free-electron masses binds it by roughly 0.025 eV. (−1/−2) is shallow: no deeper state of its hole was found, and a hydrogen-like model with a calculated band mass of 0.71 free-electron masses binds it by roughly 0.1 eV. No positive state was found to be stable in the gap (though the crossing (+2/−2) lies only 0.18 eV inside the valence band).", "Counting from the valence-band top, the study from r²SCAN's energies, in the same gap, has (0/−1) shallow, about 0.025 eV from the valence-band top by a hydrogen-like model; (−1/−2) shallow, about 0.1 eV from the valence-band top by a hydrogen-like model.", "At a charge of −2, its 4 nearest Si (at first 2.74 Å away) move about 0.1 Å outwards, and its 6 nearest Mg (at first 3.17 Å away) move about 0.2 Å inwards.", "The defect's own relaxation in HSE06 gained 0.01 eV at +4, 0.01 eV at +3, 0.00 eV at +2, 0.02 eV at 0, 0.01 eV at −1 and 0.00 eV at −2.", "The remaining notes are on the crystal's structure and ground state.", "In r²SCAN, a gap as narrow as this crystal's is often half the real one, or less."]}, "run_times": {"this_property": ["Our DFT code, r²SCAN single point (3 atoms, 5×5×5 k-mesh): 4 s on 4 vCPUs (AMD EPYC).", "Our DFT code, HSE06 single point with band energies (3 atoms, 6×6×6 k-mesh, bands at 1 k-point): 7 s on 16 vCPUs (AMD EPYC).", "Our DFT code, r²SCAN single point with band energies (3 atoms, 7×7×7 k-mesh, bands at 4 k-points): 4 s on 4 vCPUs (AMD EPYC).", "Our DFT code, r²SCAN DFPT Γ-point phonons, permittivity and Born charges with their ground state (3 atoms, 6×6×6 k-mesh, 9×9×9 k-mesh for the density and further k-points of its own for the field's response): 16 s on 4 vCPUs (AMD EPYC).", "pydefect, finite-size charge corrections, 27 runs: 2 to 3 s each on 4 vCPUs, summing to 61 s.", "Its runs, timed or not, include those on the perfect crystal, and the semilocal search for the defect's structures."]}}